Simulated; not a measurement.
{"formula": "C4H12CuN10O8", "space_group": "P2_1/c", "property": "refractive index and optical absorption", "method": {"name": "r²SCAN+rVV10 by independent particles, moved to HSE06's gap, without excitons, local fields, phonons or spin–orbit coupling", "program": "dft", "known_error": "We have no test on magnets, and in our tests on 54 other crystals with direct gaps over 1.2 eV, it missed the refractive index measured below the gap by 3% on average."}, "notes": ["In a magnet one shift for all transitions is crude, and those within an ion's own shell, which colour many such crystals, are missing. Local fields, which are strong in a molecule or a molecular ion, would lower the index most along its bonds, and can halve the birefringence, though they hardly changed a carbonate's.", "The onsets share the error of HSE06's gap. In our tests on nine magnetic oxides of copper, HSE06's gap was always wider than the measured one, by 1.4 eV on average.", "Coordinates of k are in the reciprocal axes of the conventional cell.", "The remaining notes are on the crystal's structure and ground state.", "Without a U, the gap in r²SCAN+rVV10 of a compound with moments on an open d shell can be several times too narrow.", "r²SCAN+rVV10 can choose the wrong magnetic order, or give one to a crystal that really has none."], "caution": "Some of these results are doubtful; see the notes after them.", "values": {"refractive_index_at_long_wavelengths": 1.84, "electronic_permittivity": 3.4, "refractive_index_at_589_nm": 1.93, "refractive_index_at_589_nm_by_polarisation": {"at 7° from c": 1.68, "nearly perpendicular to the bc plane": 1.96, "along b": 2.11}, "birefringence_at_long_wavelengths": 0.34, "birefringence_at_589_nm": 0.434, "abbe_number": 11, "onset_of_direct_absorption_at_1_per_μm_eV": 2.86, "onset_above_band_gap_eV": 0.05, "onset_of_direct_absorption_at_10_per_μm_eV": 3.62, "direct_absorption_at_589_nm_per_μm": 0, "efficiency_of_an_ideal_solar_cell_0.5_μm_thick_by_direct_absorption_percent": 4.3}, "structure": {"cell": {"a": 6.792, "b": 7.241, "c": 12.696, "beta": 95.16}, "sites": [["Cu", "2a", 0, 0, 0], ["C", "4e", 0.3011, 0.258, 0.1065], ["C", "4e", 0.4822, 0.7108, 0.874], ["O", "4e", 0.1815, 0.6381, 0.3514], ["O", "4e", 0.2252, 0.5031, 0.8489], ["O", "4e", 0.4552, 0.0154, 0.8453], ["O", "4e", 0.4769, 0.5928, 0.1024], ["N", "4e", 0.116, 0.6636, 0.6177], ["N", "4e", 0.1906, 0.1845, 0.6812], ["N", "4e", 0.2287, 0.1718, 0.0219], ["N", "4e", 0.3666, 0.636, 0.356], ["N", "4e", 0.4034, 0.534, 0.8734], ["H", "4e", 0.017, 0.7355, 0.1312], ["H", "4e", 0.0412, 0.1937, 0.6693], ["H", "4e", 0.147, 0.5909, 0.6859], ["H", "4e", 0.244, 0.727, 0.6023], ["H", "4e", 0.2571, 0.1327, 0.7496], ["H", "4e", 0.3302, 0.155, 0.9684]], "relaxed_in": "r²SCAN+rVV10", "starting_structure": "a measured one from the Crystallography Open Database"}, "ground_state": {"method": "r²SCAN+rVV10", "program": "dft", "energy_above_hull_meV_per_atom": 464, "magnetic_order": "ferromagnetic", "kind_of_order_is_decided_in_this_method": false}, "notes_on_the_results": {"notes": ["Every transition is moved up by 1.39 eV, which makes the least direct gap 2.86 eV, as in HSE06. The band gap in HSE06 is 2.80 eV, and without phonons nothing is absorbed between the two.", "The transition across r²SCAN+rVV10's least direct gap, at a point near k = (0.5, 0.34, 0), is weak: its Kane energy 2|p|²/m is 0.08 eV, as a mean over polarisations. That is summed over the 2 transitions within about 0.03 eV of the lowest. The first transition at that point whose mean Kane energy is 1 eV or more lies 1.43 eV higher.", "Some polarisation reaches 1 per μm at 2.86 eV, but from 3.25 to 3.54 eV none does, and only at 3.71 eV do they all. The first polarisation lies nearly perpendicular to the bc plane and the last nearly perpendicular to the ab plane, 70° apart. In between, the strongest absorption falls back to 0.00 per μm, at 3.48 eV.", "Up to 10 eV, the mean ε₂, smoothed by 0.1 eV, has peaks of 4.4 at 4.3 eV, 4.0 at 5.9 eV, 1.7 at 7.3 eV and 1.2 at 9.5 eV.", "Sunlight (AM1.5G) offers 3.1 mA/cm² above the band gap of 2.80 eV, of which a film 500 nm thick on a mirror, with no reflection at its front, absorbs 1.9 by direct transitions. With only the radiative loss of a perfect absorber with that gap, a film's efficiency would be 4.3%.", "A weaker band lies below the main absorption, and the onset at 1 per μm may be either's.", "The remaining notes are on the crystal's structure and ground state.", "Its volume ends 6% smaller than in the measured structure from which it began. The calculation leaves out thermal and zero-point expansion.", "The magnetic order is undecided, since the lowest states are too close to rank with confidence."]}, "run_times": {"this_property": ["HSE06 single point with band energies (70 atoms, 12 k-points, bands at 8 k-points, spin-polarised): 2.3 min on 16 vCPUs (Intel Xeon).", "r²SCAN+rVV10 single point with independent-particle optics (70 atoms, 75 k-points, 304 bands, k·p interpolation between the k-points, spin-polarised): 5.0 min on 16 vCPUs (Intel Xeon).", "r²SCAN+rVV10 single point with independent-particle optics (70 atoms, 75 k-points, 1 k-point for the optics, 82 empty bands, spin-polarised): 4.6 min on 16 vCPUs (Intel Xeon).", "Together these used 3.2 vCPU-hours."]}}